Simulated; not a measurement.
{"formula": "BaMo2F8", "space_group": "Immm", "property": "band gap and magnetic moments under pressure", "method": {"name": "r²SCAN+U (U = 2.7 eV on Mo), from cells of slightly less and more volume with the shape and atoms relaxed, at 0 K", "program": "dft", "known_error": "In our tests of r²SCAN on nine mostly stiff crystals without moments, the gap's dE/d ln V was on average 1.0 eV from the measured one and its dE/dP 7 meV per GPa, though a soft crystal's error per GPa can be many times that, and those tests say nothing of a magnet's slopes."}, "notes": ["The remaining notes are on the crystal's structure and ground state.", "The gap in r²SCAN+U may be too narrow, but a U on Mo or W can also open a gap in a crystal that is really a metal.", "r²SCAN+U can choose the wrong magnetic order, or give one to a crystal that really has none."], "caution": "The crystal's structure or ground state is in some doubt; see the notes after the results.", "values": {"gap_slope_with_pressure_meV_per_GPa": 20.2, "gap_slope_with_log_volume_eV": -1.01, "least_direct_gap_slope_with_log_volume_eV": -1.01, "log_moment_slope_with_log_volume": 0.04, "hydrostatic_bulk_modulus_GPa": 50.0}, "structure": {"cell": {"a": 4.125, "b": 8.226, "c": 9.511}, "sites": [["Ba", "2a", 0, 0, 0], ["Mo", "4j", 0.5, 0, 0.3227], ["F", "4g", 0, 0.3431, 0], ["F", "4i", 0, 0, 0.3099], ["F", "8l", 0, 0.3472, 0.3434]], "relaxed_in": "r²SCAN+U (U = 2.7 eV on Mo)", "starting_structure": "a calculated one from the Alexandria database"}, "ground_state": {"method": "r²SCAN+U", "program": "dft", "energy_above_hull_meV_per_atom": 43, "band_gap_eV": 4.33, "magnetic_order": "antiferromagnetic"}, "notes_on_the_results": {"notes": ["With 2% less and more volume (steps of 0.02 in ln V), and the shape and atoms relaxed, in the same magnetic order, the pressure changes by +1.10 and −0.91 GPa, which is a bulk modulus of 50.0 GPa. Each 1% of volume changes a by 0.15%, b by 0.66% and c by 0.18%.", "The r²SCAN+U gap changes by +19 meV when squeezed and by −21 meV when stretched, so dE/d ln V is −1.01 eV and dE/dP is 20.2 meV per GPa.", "The gap stays direct, so the least direct gap has nearly the same slope.", "The integral of the spin density's size, which is 0.55 μB per atom, changes by −0.09% when squeezed and by +0.09% when stretched, so d ln m/d ln V is 0.04.", "The remaining notes are on the crystal's structure and ground state.", "The crystal's relaxation began in space group C2/m with 11 atoms in the primitive cell, and ended within 0.03 Å of the higher symmetry of space group Immm.", "A U works against bonds between atoms of Mo or W, and favours moments in their place. In this crystal, atoms of Mo or W have moments, and their polyhedra share edges or faces. Not all such neighbours really bond. But if these do, their moments, their couplings and the gap may be false, and a form with shorter bonds may be more stable."]}, "run_times": {"this_property": ["r²SCAN+U relaxation in a fixed cell, 9 runs (22 atoms, 144 k-points, spin-polarised): from 34 s (1 step) to 65 s (4 steps) on 16 vCPUs (AMD EPYC), summing to 7.4 min.", "r²SCAN+U single point with band energies, 3 runs (22 atoms, 144 k-points, bands at 75 k-points, spin-polarised): 39 s to 2.3 min each on 16 vCPUs (AMD EPYC), summing to 3.6 min.", "Together these used 2.9 vCPU-hours."]}}